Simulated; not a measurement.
{"formula": "Hf6IrSb2", "space_group": "P-62m", "property": "Mössbauer parameters", "of": {"nucleus": "193Ir"}, "method": {"name": "r²SCAN", "program": "dft", "known_error": "These runs use's own PAW data, which differ from the ground state's."}, "notes": ["Spin–orbit coupling is left out, which can move the gradients at and beside Hf, Ir and Sb. In our tests it moved some heavy elements' by next to nothing, and Bi's in Bi₂Se₃ by over half."], "structure": {"cell": {"a": 7.78, "c": 3.617}, "sites": [["Hf", "3f", 0.4007, 0, 0], ["Hf", "3g", 0.7505, 0, 0.5], ["Ir", "1a", 0, 0, 0], ["Sb", "2d", "1/3", "2/3", 0.5]], "relaxed_in": "r²SCAN", "starting_structure": "a calculated one, made by putting other elements into a structure from the Materials Project or the Crystallography Open Database and relaxing it with the learned potential PET-OMat"}, "values": {"sites": {"Ir": {"isomer_shift_mm_per_s": 2.54, "quadrupole_splitting_mm_per_s": 6.42, "Vzz_1e21_V_per_m2": 41.6, "asymmetry": 0, "Vzz_axis": "along c"}}}, "ground_state": {"method": "r²SCAN", "program": "dft", "energy_above_hull_meV_per_atom": 0, "magnetic_order": "none"}, "notes_on_the_results": {"notes": ["The parameters are for atoms at rest. Velocities are for the γ ray of 73 keV. The splitting has the sign of eQVzz, for the ground level's tabulated quadrupole moment Q of +751 mb (Stone, IAEA, INDC(NDS)-0833, 2021).", "By Löwdin's projections in the DFT code, Ir's d orbitals hold 7.89 electrons, and dxy + dx²−y² − (dxz + dyz)/2 − dz² is +0.03, with z along the axis of Vzz. These counts move charge from anions to cations, so they compare only between sites with like neighbours, and to about 0.03 electron. A positive imbalance makes Vzz more positive, but uneven p orbitals, which aren't counted, often outweigh it.", "The isomer shift is against Ir metal, from the density at the nucleus by a straight line that is fitted to the measured shifts of 7 sites. So few sites make the known error itself unsure, and five of them are complex ions, which we calculated in salts of our own choice."]}, "run_times": {"this_property": ["r²SCAN single point with electric field gradients (9 atoms, 2,783 k-points): 4.0 min on 4 vCPUs (Intel Xeon).", "r²SCAN single point with electric field gradients on a coarser k-mesh as a check (9 atoms, 1,152 k-points): 60 s on 4 vCPUs (Intel Xeon).", "r²SCAN single point (9 atoms, 686 k-points): 55 s on 4 vCPUs (AMD EPYC).", "Together these used 24 vCPU-minutes."]}}